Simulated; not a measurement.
{"formula": "LiBa4Tl3", "space_group": "R-3m", "property": "magnetic ground state among collinear orders", "method": {"name": "r²SCAN", "program": "dft", "known_error": "On metals with no moment on V to Ni or in an f shell in our tests, it told rightly whether a magnet has a net moment or is an antiferromagnet in 4 of 7, gave moments to 7 of 18 that have no magnetic order, and made weak magnets' moments several times too large. Its competing phases and elements may have used any of our builds. Put on one zero, their energies agreed within 0.13 meV per atom in nine of ten, but about one magnetic run in fifty ended in another state."}, "notes": ["The moments are spins alone, and a site's is that within a sphere whose radius is about 0.4 of its atom's shortest bond.", "A label such as Tl1 counts that element's sites, in the structure's order.", "The values with spin–orbit coupling rest on a further run, with no atom moved and the spins started along c. All the others leave it out."], "caution": "Some of these results are doubtful; see the notes after them.", "structure": {"cell": {"a": 6.058, "c": 29.908}, "sites": [["Li", "3a", 0, 0, 0], ["Ba", "6c", 0, 0, 0.1279], ["Ba", "6c", 0, 0, 0.3783], ["Tl", "3b", 0, 0, 0.5], ["Tl", "6c", 0, 0, 0.2533]], "relaxed_in": "r²SCAN", "starting_structure": "a calculated one from the Alexandria database"}, "values": {"magnetic_order": "antiferromagnetic", "kind_of_order_is_decided_in_this_method": true, "net_moment_μB_per_formula_unit": 0.0, "site_moments_μB": {"Tl1": [0.3, -0.3], "Tl2": [0.3, -0.3]}, "with_spin_orbit": {"sizes_of_spin_moments_μB": {"Tl": 0.28}}, "without_it_on_the_same_k_points": {"sizes_of_spin_moments_μB": {"Tl": 0.31}}, "list_of_orders": [{"order": "the ground state's order (spins opposed in all of the Tl1–Tl2 pairs at 4.36 Å and all of the Tl2–Tl2 pairs at 5.89 Å)", "energy_meV_per_magnetic_atom": -0.7}, {"order": "spins opposed in all of the Tl1–Tl2 pairs at 4.36 Å and none of the Tl2–Tl2 pairs at 5.89 Å", "energy_meV_per_magnetic_atom": 0}, {"order": "no moments", "energy_meV_per_magnetic_atom": 6.2}]}, "ground_state": {"method": "r²SCAN", "program": "dft", "energy_above_hull_meV_per_atom": 18}, "notes_on_the_results": {"notes": ["By their coarse meshes of k-points, the list's energies can be several meV off.", "Spins are opposed in all of the Tl1–Tl2 pairs at 4.35 Å and in all of the Tl2–Tl2 pairs at 5.93 Å. The spins form alternating (001) layers, 2.6 to 4.8 Å apart. DFT often gives a metal weak moments that the real one lacks, so this one's may not be real.", "This is the lowest state found from ten collinear starts. The list's distances and energies, per Tl, are from rougher runs with fewer k-points, on the structure relaxed from parallel spins. With the two compared states relaxed and with the full k-points, this state lies 4.0 meV per Tl below the state that parallel spins led to. Some spins of a parallel start turned over by themselves, so there is no relaxed parallel state to compare with.", "Spin–orbit coupling takes the ground state's density of states at the Fermi level from 0.60 to 0.76 per eV per atom. So large a change may come from a sharp peak, and is then unreliable."]}}